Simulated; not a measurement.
{"formula": "AlSb", "space_group": "F-43m", "property": "the elastic constants, and the bulk, shear and Young's moduli", "method": {"name": "small strains, starting from the crystal as relaxed in MS2", "program": "VASP 6.6.1", "run_in": "MS2", "as_run": ["VASP strained the relaxed crystal, in MS2."], "in_general": "The cell is strained slightly along each independent direction, its atoms are relaxed, and the elastic constants are read from the stresses, in the ground state's own method and magnetic order. The moduli are Hill's means for a dense polycrystal at 0 K. They say how a perfect crystal gives at first, and nothing of when it yields or breaks. Our DFT code, VASP or ABINIT gives the forces and stresses, and our own scripts fit the constants to them. Outside our DFT code they also relax the atoms, and they correct VASP's stress for its cutoff."}, "notes": ["VASP strained the relaxed crystal, in MS2."], "structure": {"cell": {"a": 6.184}, "sites": [["Al", "4a", 0, 0, 0], ["Sb", "4c", 0.25, 0.25, 0.25]], "relaxed_in": "MS2", "starting_structure": "a measured one from the Crystallography Open Database"}, "values": {"bulk_modulus_in_GPa": 55, "shear_modulus_in_GPa": 32, "Young's_modulus_in_GPa": 81}, "notes_on_the_results": {"notes": ["Elastic constants in GPa (atoms relaxed under strains of about 1%): C₁₁ = 85.4, C₁₂ = 40.4, C₄₄ = 40.6.", "A polycrystal, by Hill's mean: bulk modulus 55.4 GPa, shear modulus 32.1 GPa, Young's modulus 80.6 GPa, Poisson's ratio 0.26."]}, "run_times": {"this_calculation": ["The learned potential PET-OMat, finite-difference Hessian to precondition DFT's relaxation, 2 runs (2 atoms): 9 s each on 4 vCPUs (AMD EPYC).", "VASP, MS2 relaxation in a fixed cell for the elastic constants, 2 runs (2 atoms, 7×7×7 k-mesh, 3 steps): 80 to 84 s each on 4 vCPUs (Intel Xeon).", "Together these used 12 vCPU-minutes."]}}